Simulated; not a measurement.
{"formula": "Pt8Ge2B", "space_group": "C2/m", "property": "optical response and colour of a metal", "method": {"name": "r²SCAN", "program": "dft", "known_error": "In our tests on 21 metals, its reflectance near 633 nm missed the measured one by 4 percentage points in the median, but by 19 to 28 in copper, TiN and AuAl₂, and in an earlier test by 38 in VN."}, "notes": ["The spectrum is that of independent particles, without local fields or spin–orbit coupling. The free electrons' damping isn't calculated, but taken as 0.1 eV. The transitions between bands are smeared by 0.1 eV, and their lifetimes, which would smooth peaks and dips, are left out.", "A reflectance is a flat surface's at normal incidence, and the colour is that of its mirror reflection in daylight. They and ε are means over polarisations. The film is free-standing and has that mean ε, and the sunlight is AM1.5G. The sphere is far smaller than the wavelength, and a value for a range is a mean over photon energy.", "The lowest plasmon is taken as the first energy at which ε₁ rises through zero with an ε₂ under 2, or under 5 if that zero is sharp."], "values": {"unscreened_plasma_energy_of_free_electrons_eV": 3.58, "least_unscreened_plasma_energy_over_polarisations_eV": 3.2, "polarisation_of_plasmon_and_onset": "in the direction in which the crystal conducts best", "lowest_plasmon_eV": null, "interband_onset_eV": null, "reflectance_percent": {"450 nm": 51, "550 nm": 53, "633 nm": 58, "650 nm": 58}, "permittivity_at_633_nm": {"ε1": -3.2, "ε2": 21}, "interband_ε2": {"0.5 eV": 84, "0.75 eV": 63, "1 eV": 53, "1.25 eV": 36, "1.5 eV": 29, "2 eV": 21, "3 eV": 15, "5 eV": 8.8}, "plasmonic_quality_−ε1/ε2_at_633_nm": 0.15, "colour_CIELAB": {"L*": 78, "a*": 2, "b*": 3, "C*": 4}, "sunlight_absorbed_by_an_opaque_piece_percent": 39, "daylight_through_a_10_nm_film_percent": 23, "width_of_hyperbolic_range_eV": 0.0, "absorption_of_a_small_sphere_in_water_um2_per_um3": {"400 to 700 nm": 15, "700 to 1350 nm": 4.4}, "mean_interband_ε2_from_800_to_2500_nm": 51}, "structure": {"cell": {"a": 17.225, "b": 3.691, "c": 5.443, "beta": 105.13}, "sites": [["Pt", "4i", 0.1069, 0, 0.8815], ["Pt", "4i", 0.1368, 0, 0.3859], ["Pt", "4i", 0.2769, 0, 0.8261], ["Pt", "4i", 0.4864, 0, 0.7405], ["Ge", "4i", 0.3283, 0, 0.3137], ["B", "2a", 0, 0, 0]], "relaxed_in": "r²SCAN", "starting_structure": "a calculated one from the Alexandria database"}, "ground_state": {"method": "r²SCAN", "program": "dft", "energy_above_hull_meV_per_atom": 92, "magnetic_order": "none"}, "notes_on_the_results": {"notes": ["The free electrons' plasma energy is 3.58 eV (3.9 along b, 3.6 at 27° from a and 3.2 at 42° from c). The plasmon is given for light polarised in the direction in which the crystal conducts best. That polarisation's ε₁ first rises through zero at 2.18 eV, but with an ε₂ of 18 that is too damped to count as a plasmon. That polarisation has no plasmon up to 24 eV.", "For light polarised in the direction in which the crystal conducts best, the ε₂ of the transitions between bands is already over 1 at 0.3 eV, the lowest energy that is looked at, so no onset is given.", "At 633 nm, depending on the polarisation, the reflectance runs from 55 to 59%, a contrast of 4 points.", "The absorption of a small sphere of it in water has no strong, clear peak between 0.5 and 5 eV, but rises to 53 μm² per μm³ by 5 eV. The sphere's plasmon needs ε₁ near −3.5 and a small ε₂.", "From 4.72 eV to 7.13 eV, ε₁ is negative for one polarisation and positive for another, and that is the widest of several such stretches. But to count as hyperbolic it has to be larger in size than ε₂ in both, and no such range is 0.05 eV wide. Within that stretch it comes nearest at 5.72 eV, where ε is −0.94 + 8.0i along b and 0.64 + 7.0i at 27° from a."]}, "run_times": {"this_property": ["r²SCAN single point with independent-particle optics (11 atoms, 405 k-points, 180 bands, k·p interpolation between the k-points): 79 s on 16 vCPUs (Intel Xeon)."]}}